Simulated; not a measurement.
{"formula": "RbInPo2", "space_group": "I4/mcm", "property": "spin–orbit splittings at the band edges", "method": {"name": "r²SCAN with spin–orbit coupling", "program": "dft", "known_error": "In our tests on 11 semiconductors with no atom heavier than tellurium, r²SCAN's split-off energies were typically 5% under the measured ones (in Carrier and Wei, arXiv:cond-mat/0403409), while its gaps are usually too narrow, and its spin splittings have had only one test against measurement (Sakano et al., arXiv:1205.3005)."}, "notes": ["The bands, and so the gap, were made self-consistent with spin–orbit coupling, with no atom moved.", "The crystal has an inversion, which with time reversal keeps every level twofold, so no band's spins are split.", "Coordinates of k are in the reciprocal axes of the conventional cell.", "The remaining notes are on the crystal's structure and ground state.", "Nearly all the compounds of Po from which the hull is built are copies of like elements' compounds, so a missing competing phase is likelier than usual.", "Without spin–orbit coupling, the gap in r²SCAN+rVV10 of a compound of Pb, Bi or Po can be far wider than the real one, as it is in PbTe and Bi₂Te₃.", "With spin–orbit coupling a gap in r²SCAN+rVV10 is usually too narrow, so it needn't be nearer the real one than the gap without."], "caution": "Some of these results are doubtful; see the notes after them.", "values": {"r²SCAN_gap_without_the_coupling_eV": 1.02, "r²SCAN_gap_with_the_coupling_eV": 0.46, "valence_top_at": "Γ", "conduction_bottom_at": "zone-boundary point k = (1, 0, 0)", "valence_spin_splitting_meV": 0, "valence_spin_splitting_coefficient_α_eV_Å": 0, "conduction_spin_splitting_meV": 0, "conduction_spin_splitting_coefficient_α_eV_Å": 0}, "structure": {"cell": {"a": 9.002, "c": 7.53}, "sites": [["Rb", "4a", 0, 0, 0.25], ["In", "4b", 0, 0.5, 0.25], ["Po", "8h", 0.1756, 0.6756, 0]], "relaxed_in": "r²SCAN+rVV10", "starting_structure": "a guess, made by putting other elements into another crystal's structure, with its cell estimated from like compounds, by learned potentials and a fit to DFT's volumes"}, "ground_state": {"method": "r²SCAN+rVV10", "program": "dft", "energy_above_hull_meV_per_atom": 0, "magnetic_order": "none"}, "notes_on_the_results": {"notes": ["In so narrow a gap the coupling may have inverted the bands, which this calculation doesn't check.", "Without the coupling, neither edge is a threefold level that lies clear of the other bands, so no split-off energy is given.", "The remaining notes are on the crystal's structure and ground state.", "An estimate puts this formula's other structure higher. It rests on a stored DFT result in the DFT code's r²SCAN, shifted by a fit to the scale of the DFT code's r²SCAN+rVV10. Only the shift depends on a structure that a learned potential relaxed."]}, "run_times": {"this_property": ["r²SCAN single point, 2 runs (8 atoms): 9 s (3×3×3 k-mesh) and 17 s (5×5×5 k-mesh) on 4 vCPUs (Intel Xeon).", "r²SCAN single point with band energies, 3 runs (8 atoms, 3×3×3 k-mesh): from 14 s (bands at 17 k-points) to 24 s (bands at 38 k-points) on 4 vCPUs (Intel Xeon), summing to 55 s.", "r²SCAN+SOC single point with band energies (8 atoms, 3×3×3 k-mesh, with a search for the band edges over many further k-points): 76 s on 16 vCPUs (AMD EPYC).", "Together these used 26 vCPU-minutes."]}}